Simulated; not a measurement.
{"formula": "Ti3Ni4Sb4", "space_group": "I-42m", "property": "effective masses", "method": {"name": "r²SCAN without spin–orbit coupling or phonons, as the bare bands' conductivity masses, averaged over each edge's carriers at 300 K", "program": "The DFT code and BoltzTraP2 26.3.1", "known_error": "We have no test on the edges of a gap that may lie between d levels, whose masses depend strongly on the functional."}, "notes": ["A carrier's mass is the harmonic mean over directions.", "The distance to the next band is the least at one k-point, among the states within 0.1 eV of the edge.", "Coordinates of k are in the reciprocal axes of the conventional cell."], "caution": "The crystal's structure or ground state is in some doubt; see the notes after the results.", "structure": {"cell": {"a": 5.878, "c": 11.621}, "sites": [["Ti", "2a", 0, 0, 0], ["Ti", "4d", 0, 0.5, 0.25], ["Ni", "8i", 0.236, 0.236, 0.1295], ["Sb", "4c", 0, 0.5, 0], ["Sb", "4e", 0, 0, 0.2641]], "relaxed_in": "r²SCAN", "starting_structure": "a calculated one from the Open Quantum Materials Database"}, "values": {"electron_mass_mₑ": 1.2, "electron_masses_by_direction_mₑ": {"in the ab plane": 2.0, "along c": 0.71}, "electron_density_of_states_mass_mₑ": 2.6, "effective_density_of_conduction_states_at_300_K_per_cm3": 1e+20, "conduction_bottom_at": "zone-boundary point k = (0, 0, 1)", "distance_to_the_next_conduction_band_eV": 0.0, "hole_mass_mₑ": 0.99, "hole_masses_by_direction_mₑ": {"in the ab plane": 0.68, "along c": 9.2}, "hole_density_of_states_mass_mₑ": 2.8, "effective_density_of_valence_states_at_300_K_per_cm3": 1.2e+20, "valence_top_at": "zone-boundary point k = (0.5, 0.5, 0)", "distance_to_the_next_valence_band_eV": 0.0}, "ground_state": {"method": "r²SCAN", "program": "dft", "energy_above_hull_meV_per_atom": 0, "magnetic_order": "none"}, "notes_on_the_results": {"notes": ["Two bands meet at the conduction bottom.", "The remaining notes are on the crystal's structure and ground state.", "Without spin–orbit coupling, a narrow gap in r²SCAN of a compound of Sb, Te, Hg or Tl can be too wide as well as too narrow."]}, "run_times": {"this_property": ["r²SCAN single point with band energies, 3 runs (11 atoms, 147 k-points): from 16 s (bands at 1 k-point) to 36 s (bands at 72 k-points) on 4 vCPUs (AMD EPYC), summing to 78 s.", "r²SCAN single point with band energies, 4 runs (11 atoms, 147 k-points): from 21 s (bands at 190 k-points) to 33 s (bands at 320 k-points) on 16 vCPUs (AMD EPYC), summing to 1.9 min.", "BoltzTraP2, band interpolation and Boltzmann transport (11 atoms, 9 bands, 500 irreducible k-points): 17 s on 4 vCPUs (AMD EPYC).", "Together these used 37 vCPU-minutes."]}}